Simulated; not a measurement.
{"formula": "LuNbO4", "space_group": "I4_1/a", "property": "lattice thermal conductivity", "of": {"temperature_K": 300}, "method": {"name": "the phonons' Boltzmann equation by relaxation times, with three-phonon and isotope scattering, and wave-like tunnelling between branches, on forces from r²SCAN", "program": "The DFT code and phono3py 4.13, with our own scripts for the force constants", "known_error": "In our tests near 300 K, some in PBEsol, crystals that were too anharmonic for this method or had imaginary modes came out at 0.3 to 4 times the measured value."}, "notes": ["The crystal is taken as perfectly ordered, and any mixing of its elements on one kind of site, as in a solid solution, would usually lower the conductivity, and greatly if their masses differ widely.", "Wavevectors q are in the reciprocal axes of the conventional cell.", "The remaining notes are on the crystal's structure and ground state.", "In a wide-gap oxide of Ti, V, Nb, Ta, Mo or W, the gap in r²SCAN is typically 0 to 15% below the measured edge of absorption, by our tests."], "caution": "Some of these results are doubtful; see the notes after them.", "values": {"conductivity_W_per_m_K": null}, "structure": {"origin_choice": 2, "cell": {"a": 5.134, "c": 10.816}, "sites": [["Lu", "4a", 0, 0.25, 0.125], ["Nb", "4b", 0, 0.25, 0.625], ["O", "16f", 0.1828, 0.0024, 0.2845]], "relaxed_in": "r²SCAN", "starting_structure": "a guess, made by putting other elements into another crystal's structure, and relaxing or resizing it with learned potentials"}, "ground_state": {"method": "r²SCAN", "program": "dft", "energy_above_hull_meV_per_atom": 0, "magnetic_order": "none"}, "notes_on_the_results": {"notes": ["The conductivity isn't settled, since the fitted force constants give imaginary phonons, among them one of 18i cm⁻¹ at q = (1/3, 1/12, 1/12) (in the Brillouin zone of I4_1/a), with 39% of its kinetic energy on Lu, 32% on Nb and 29% on O, which may be the fit's error or a real instability.", "With the imaginary modes simply left out, phono3py gives 9.4 W/(m K) at 300 K, as a mean over directions, with principal values from 2.0 to 13. That is by relaxation times and tunnelling, and without four-phonon scattering. It may be far off, and counts as no value. In our test in DFT, five real crystals with modes of up to 110i cm⁻¹ came out at 0.3 to 1.9 times their measured conductivities.", "A separate calculation of its harmonic spectrum, by frozen waves, found no imaginary mode at its own wavevectors."]}, "run_times": {"this_property": ["Drawing of randomly displaced supercells: 2 s on 4 vCPUs (AMD EPYC).", "r²SCAN single point, 24 runs (60 atoms): from 11 s to 19 s (both of those: 2×2×2 k-mesh) on 16 vCPUs (AMD EPYC), summing to 6.0 min.", "r²SCAN single point, 98 runs: from 12 s (36 atoms, 2×2×2 k-mesh) to 35 s (60 atoms, 6 k-points) on 4 vCPUs (AMD EPYC), summing to 38 min.", "r²SCAN DFPT permittivity and Born charges with their ground state (12 atoms, 75 k-points, further k-points of its own for the field's response): 14 s on 16 vCPUs (Intel Xeon).", "phono3py, harmonic phonons, after a fit of force constants to given forces (12 atoms, 810 q-points): 52 s on 16 vCPUs (AMD EPYC).", "phono3py, phonon Boltzmann transport by relaxation times with three-phonon scattering, after a fit of force constants to given forces (12 atoms, 810 q-points): 3.4 min on 16 vCPUs (AMD EPYC).", "Together these used 5.4 vCPU-hours."]}}